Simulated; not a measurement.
{"formula": "Lu5Ru2O12", "space_group": "C2/m", "property": "surface energy and band edges", "of": {"face": "(0 0 1)", "termination": "half a plane of Ru, with 2 O at 0.60 Å beneath it as cut"}, "method": {"name": "r²SCAN on a slab, with HSE06 for the band edges that are marked so", "program": "dft", "known_error": "Magnets with a gap are untested, and on ten faces of other crystals ionisation energies were on average 0.8 eV too low in r²SCAN and 0.4 eV off in HSE06, and up to 1.7 and 1.1 too low."}, "notes": ["Those differ slightly, which adds to the error of any difference between the runs, and can by itself fail a check.", "The slab was started in the crystal's magnetic order, and no other was tried at the face.", "The band edges given are the crystal's own.", "The surface stress is rough: in our test on one face of a metal, it went from 0.8 to 1.9 N/m with the mesh and the thickness.", "The moments are sizes, for each element's outermost atoms, however deep those lie. Each is within a sphere whose radius is about 0.4 of its atom's shortest bond, so a change in that bond at the face changes the value by that alone.", "The cut leaves half of one plane on each side, and a face that ends in a whole plane can have very different values.", "The cut breaks 17.7 Ru–O (1.93 to 2.03 Å), 11.8 Lu–O (2.41 Å) and 3.0 Ru–Ru (2.45 Å) bonds per nm², for the two new faces together.", "The slab's atoms weren't shaken in DFT, so any distortion that orders the orbitals at the face may have been missed. In our tests with a U on six faces whose ions have a choice of orbitals, shaking lowered two surface energies, by 12 and 23%.", "The slab is bare and stoichiometric. A learned potential (PET-OMat) chose its cut and starting positions, from which r²SCAN relaxed it, with its middle held. A reconstruction may have been missed.", "The remaining notes are on the crystal's structure and ground state.", "r²SCAN can choose the wrong magnetic order, or give one to a crystal that really has none."], "caution": "Some of these results are doubtful; see the notes after them.", "structure": {"cell": {"a": 12.175, "b": 5.56, "c": 7.276, "beta": 107.69}, "sites": [["Lu", "2a", 0, 0, 0], ["Lu", "4i", 0.3015, 0, 0.1411], ["Lu", "4i", 0.3128, 0, 0.6732], ["Ru", "4h", 0, 0.2207, 0.5], ["O", "4i", 0.0018, 0, 0.2952], ["O", "4i", 0.4988, 0, 0.3203], ["O", "8j", 0.1524, 0.252, 0.072], ["O", "8j", 0.1669, 0.2515, 0.5865]], "relaxed_in": "r²SCAN", "starting_structure": "a guess, made by putting other elements into another crystal's structure, and relaxing or resizing it with learned potentials", "slab": {"atoms": 114, "thickness_A": 20.8, "surface_cell": {"a": 6.69, "b": 10.32, "gamma": 101.6}}}, "values": {"surface_energy_J_per_m2": 1.52, "ionisation_energy_eV": 5.82, "electron_affinity_eV": 5.43, "ionisation_energy_hse06_eV": 7.14, "electron_affinity_hse06_eV": 5.73, "work_function_eV": 5.7, "gap_at_face_eV": 0.0, "tensile_surface_stress_averaged_over_directions_N_per_m": 2.2, "outer_atoms_move_out_from_slab_middle_A": {"Ru": -0.79}, "moment_within_spheres_of_topmost_atoms_μB": {"Ru": 0.89}, "their_moment_within_spheres_in_the_crystal_μB": {"Ru": 0.8}}, "ground_state": {"method": "r²SCAN", "program": "dft", "energy_above_hull_meV_per_atom": 0, "magnetic_order": "antiferromagnetic"}, "notes_on_the_results": {"notes": ["Relaxing forms new Ru–O bonds of 1.81 Å in place of severed ones.", "It moves Ru atoms by up to 1.4 Å, so the values are of a face that has rearranged, and may no longer end as it was cut.", "The slab has no gap. That may be because its faces have states of their own, but also because its d or f electrons have filled other orbitals than in the crystal, so all its values are doubtful.", "The band edges in HSE06 rest on its gap for the crystal, of 1.40 eV. For the crystal, HSE06 was started in more than one way, since it can stay in whichever state of an open shell it begins with. The run that is given began from a filling of the orbitals that a search in PBEsol+U had found, with a U on the d or f orbitals in its semilocal first stage alone. It ends 5.2 meV per atom below the state that HSE06 reaches from r²SCAN's moments alone, on the same structure. Its moments differ in size from r²SCAN's: 1.40 μB on the Ru atom or atoms that change most, against 0.80.", "HSE06 was run on a mesh that is coarse for a slab with no gap, so its band edges are less sure.", "HSE06 changes the step in potential across the face by 0.5 eV, far more than usual, so its band edges are less sure.", "In HSE06 the crystal and the slab may have their open shells in different states, so its band edges are less sure. Unlike the crystal's, the slab's run in HSE06 was started only from its moments.", "Another cut of this face gives 1.51 J/m², as the mean of its two sides.", "The remaining notes are on the crystal's structure and ground state.", "Without a U, the gap in r²SCAN of a compound with moments on an open d shell can be several times too narrow.", "The ground state leaves out spin–orbit coupling, which is strong on Ru, and can change or remove the moments, and with them the order and any gap."]}, "run_times": {"this_property": ["The learned potential PET-OMat, first guess at the structure, which DFT may not use (38 atoms): 8 s on 4 vCPUs (AMD EPYC).", "The learned potential PET-OMat, screening and relaxations of candidate slabs, 5 runs: from 8 s (at most 96 atoms) to 9.0 min (at most 165 atoms, 8 faces) on 16 vCPUs (AMD EPYC), summing to 16 min.", "r²SCAN relaxation in a fixed cell, 9 runs (spin-polarised, cell with vacuum): from 3.5 min (76 atoms, 24 k-points, 2 steps) to 14 min (114 atoms, 24 k-points, 5 steps) on 16 vCPUs, summing to 60 min.", "r²SCAN relaxation in a fixed cell, 2 runs (spin-polarised, cell with vacuum): 11 min (114 atoms, 24 k-points, 7 steps) and 14 min (190 atoms, 15 k-points, 6 steps) on 32 vCPUs (AMD EPYC).", "r²SCAN single point, 14 runs (spin-polarised): from 37 s (38 atoms, 90 k-points) to 17 min (114 atoms, 54 k-points, cell with vacuum) on 16 vCPUs (AMD EPYC), summing to 80 min.", "r²SCAN single point, 3 runs (spin-polarised, cell with vacuum): from 6.8 min (114 atoms, 54 k-points) to 27 min (190 atoms, 35 k-points) on 32 vCPUs, summing to 49 min.", "r²SCAN single point with band energies, 3 runs (spin-polarised): from 16 s (38 atoms, 18 k-points, bands at 1 k-point) to 13 min (114 atoms, 15 k-points, bands at 17 k-points, cell with vacuum) on 16 vCPUs, summing to 14 min.", "HSE06 single point with band energies (38 atoms, 18 k-points, bands at 4 k-points, spin-polarised): 95 s on 32 vCPUs (AMD EPYC).", "PBEsol+U single point (38 atoms, 8 k-points, spin-polarised): 53 s on 4 vCPUs (Intel Xeon).", "PBEsol+U single point, 3 runs (38 atoms, 8 k-points, spin-polarised): 20 to 47 s each on 16 vCPUs (Intel Xeon), summing to 99 s.", "PBEsol+U search for the lowest filling of the orbitals (38 atoms, 8 k-points, spin-polarised, light settings): 8.7 min on 4 vCPUs (Intel Xeon).", "HSE06 single point with band energies (38 atoms, 18 k-points, bands at 4 k-points, spin-polarised): 10 min on 32 vCPUs (Intel Xeon).", "HSE06 single point (76 atoms, 6 k-points, spin-polarised, cell with vacuum): 19 min on 16 vCPUs (AMD EPYC).", "HSE06 single point (76 atoms, 6 k-points, spin-polarised, cell with vacuum): 14 min on 32 vCPUs (AMD EPYC).", "HSE06 single point, with its SCF unconverged (76 atoms, 6 k-points, spin-polarised, cell with vacuum): 17 min on 32 vCPUs (AMD EPYC).", "HSE06 single point (76 atoms, 6 k-points, spin-polarised, cell with vacuum): 7.1 h on 32 vCPUs (AMD EPYC).", "Together these used 341 vCPU-hours.", "These runs were for 4 cuts of its faces together."]}}